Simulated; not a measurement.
{"formula": "C16H14CaO8", "space_group": "C2/c", "property": "effective masses", "method": {"name": "r²SCAN+rVV10 without spin–orbit coupling or phonons, as the bare bands' conductivity masses, averaged over each edge's carriers at 300 K", "program": "The DFT code and BoltzTraP2 26.3.1"}, "notes": ["A carrier's mass is the harmonic mean over directions.", "The distance to the next band is the least at one k-point, among the states within 0.1 eV of the edge.", "A density-of-states mass gives the effective density of states at 300 K, and can lie under the conductivity mass where a band isn't parabolic.", "Coordinates of k are in the reciprocal axes of the conventional cell.", "The remaining notes are on the crystal's structure and ground state.", "The gap in r²SCAN+rVV10 is typically 20 to 30% too narrow, by our tests."], "caution": "Some of these results are doubtful; see the notes after them.", "values": {"electron_mass_mₑ": 9.7, "electron_masses_by_direction_mₑ": {"at 18° from the normal to the bc plane": 7.1, "along b": 10, "at 18° from c": 14}, "electron_density_of_states_mass_mₑ": 6.9, "effective_density_of_conduction_states_at_300_K_per_cm3": 4.6e+20, "conduction_bottom_at": "Γ", "distance_to_the_next_conduction_band_eV": 0.0, "hole_mass_mₑ": 13, "hole_masses_by_direction_mₑ": {"along b": 7.5, "at 17° from [101]": 21, "at 27° from [10−1]": 23}, "hole_density_of_states_mass_mₑ": 11, "effective_density_of_valence_states_at_300_K_per_cm3": 9e+20, "valence_top_at": "zone-boundary point k = (0.5, 0.5, 0)", "distance_to_the_next_valence_band_eV": 0.0}, "structure": {"cell": {"a": 18.269, "b": 11.159, "c": 7.776, "beta": 95.66}, "sites": [["Ca", "4e", 0, 0.0509, 0.25], ["H", "8f", 0.0284, 0.3232, 0.0685], ["H", "8f", 0.074, 0.469, 0.6236], ["H", "8f", 0.0866, 0.1716, 0.5242], ["H", "8f", 0.1273, 0.2127, 0.3661], ["H", "8f", 0.1915, 0.4044, 0.5168], ["H", "8f", 0.2137, 0.1344, 0.7644], ["H", "8f", 0.2368, 0.0487, 0.1425], ["C", "8f", 0.0791, 0.353, 0.0206], ["C", "8f", 0.0855, 0.1525, 0.8835], ["C", "8f", 0.1049, 0.469, 0.0513], ["C", "8f", 0.1177, 0.2738, 0.9243], ["C", "8f", 0.1709, 0.5058, 0.992], ["C", "8f", 0.184, 0.3109, 0.863], ["C", "8f", 0.2106, 0.4264, 0.9008], ["C", "8f", 0.229, 0.2298, 0.7679], ["O", "8f", 0.0569, 0.0958, 0.9991], ["O", "8f", 0.0793, 0.1926, 0.4011], ["O", "8f", 0.0868, 0.1122, 0.7318], ["O", "8f", 0.2186, 0.2352, 0.3039]], "relaxed_in": "r²SCAN+rVV10", "starting_structure": "a measured one from the Crystallography Open Database"}, "ground_state": {"method": "r²SCAN+rVV10", "program": "dft", "energy_above_hull_meV_per_atom": 184, "magnetic_order": "none"}, "notes_on_the_results": {"notes": ["HSE06 puts the valence top at zone-boundary point k = (1, 0, 0), so the holes' masses may differ from these.", "The remaining notes are on the crystal's structure and ground state.", "Its volume ends 6% smaller than in the measured structure from which it began. The calculation leaves out thermal and zero-point expansion."], "on_the_method": {"known_error": "We have no test on bands as narrow as its electrons' and holes', whose masses depend strongly on the functional, and whose real carriers often hop as small polarons."}}, "run_times": {"this_property": ["r²SCAN+rVV10 single point with band energies, 6 runs (78 atoms, 12 k-points): from 10 s (bands at 1 k-point) to 97 s (bands at 320 k-points) on 16 vCPUs (AMD EPYC), summing to 4.7 min.", "BoltzTraP2, band interpolation and Boltzmann transport (78 atoms, 14 bands, 223 irreducible k-points): 4 s on 4 vCPUs (Intel Xeon).", "Together these used 75 vCPU-minutes."]}}